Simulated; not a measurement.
{"formula": "Sr2CaWO6", "space_group": "I4/m", "property": "elastic stiffness", "method": {"name": "r²SCAN, from the stresses under small strains with the atoms relaxed, at 0 K", "program": "dft", "known_error": "In our tests of r²SCAN on semiconductors and insulators without moments, the bulk modulus was typically 6% from the measured one (167 crystals), and the shear modulus 4%, mostly too high (57)."}, "notes": ["The values leave out spin–orbit coupling.", "The remaining notes are on the crystal's structure and ground state.", "A real form can lie above another if it is made at high pressure or temperature. DFT can also misrank two forms, as r²SCAN puts rutile above anatase, and hcp Co above bcc.", "In a wide-gap oxide of Ti, V, Nb, Ta, Mo or W, the gap in r²SCAN is typically 0 to 15% below the measured edge of absorption, by our tests."], "caution": "Some of these results are doubtful; see the notes after them.", "structure": {"cell": {"a": 5.754, "c": 8.355}, "sites": [["Sr", "4d", 0, 0.5, 0.25], ["Ca", "2a", 0, 0, 0], ["W", "2b", 0, 0, 0.5], ["O", "4e", 0, 0, 0.2694], ["O", "8h", 0.2091, 0.3366, 0]], "relaxed_in": "r²SCAN", "starting_structure": "a calculated one from the Materials Project"}, "values": {"bulk_modulus_GPa": null, "shear_modulus_GPa": null, "young_modulus_GPa": null, "poisson_ratio": null, "elastically_stable": null, "elastic_constants_GPa": null, "density_g_per_cm3": 5.94}, "ground_state": {"method": "r²SCAN", "program": "dft", "energy_above_hull_meV_per_atom": 17, "magnetic_order": "none"}, "notes_on_the_results": {"notes": ["A strain of about 1% moves atoms by up to 0.34 Å, and that cell ends about 4 meV per atom below the relaxed crystal. So the crystal is unstable, or only a small barrier keeps it from a lower structure, and there are no reliable elastic constants. Atoms of the site O1, counting that element's sites in the structure's order, move furthest, one of them roughly along [1−10], under the strain ε₃ = −1%, ε₄ = −1.5%, ε₆ = −1.5% (x along a and y in the plane of a and b).", "A linear fit to the stresses all the same gives, in GPa, C₁₁ = 195, C₁₂ = 83.7, C₁₃ = 85.8, C₃₃ = 250, C₄₄ = −8.4, C₆₆ = 91.5, C₁₆ = −17.1 (atoms relaxed under strains of about 1%, x along a and y in the plane of a and b). By those the crystal would be mechanically unstable. These numbers may be far off, and don't count as results.", "That fit includes the lower structure's stress, so its numbers aren't this crystal's.", "The remaining notes are on the crystal's structure and ground state.", "The crystal lies 17 meV per atom above another structure of this formula, a measured one (COD 2104688) in space group P2_1/c."]}, "run_times": {"this_property": ["r²SCAN relaxation in a fixed cell for the elastic constants, 4 runs (10 atoms, 5×5×5 k-mesh): from 9 s (5 steps) to 14 s (6 steps) on 16 vCPUs (AMD EPYC), summing to 48 s."]}}